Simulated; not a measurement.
{"property": "capture of carriers at a defect's level", "host": "monoclinic HfO₂", "formula": "HfO2", "space_group": "P2_1/c", "defect": "La on a site of Hf next to W on a site of Hf", "symbol": "La_Hf–W_Hf", "level": "(-1/-2)", "method": "Every value is calculated by DFT, and not measured, in our plane-wave PAW DFT code. Each is under its method's name: the screened hybrid HSE06; DD-r²SCAN, which is r²SCAN with a share of 1/ε∞ = 0.22 of unscreened exact exchange; the middle-range hybrid HISS; or plain r²SCAN, whose gap is too narrow. The cell has 144 sites, on r²SCAN's lattice, with one mean-value k-point and smooth cutoffs centred on 510 eV (HSE06 and HISS) and 540 eV (DD-r²SCAN and r²SCAN). Each charge's start came from a search of many sites, shapes and spins in r²SCAN and HSE06, on an earlier build. HSE06 relaxed those starts. To find two states that a downhill path joins, one charge's structure is then given the other charge and relaxed. Each method relaxed both states at those spins, and followed each along the line through the minima, with closed shells kept unpolarised. Lower electronic states were searched for at both minima's structures, and not at the other points. The points take a looser SCF tolerance than the default, which moved a test's energy by under 0.2 meV. Where the carrier leaves its orbital on the defect, the difference of the two curves is extended as a straight line. Levels have Kumagai and Oba's correction (Phys. Rev. B 89, 195205), and count from that method's own band edges. The ions beyond the cell are added, as a second vibration that a point charge displaces, to the relaxation energies, Huang–Rhys factors, light, barriers and cross-sections. Cross-sections follow Alkauskas, Yan and Van de Walle (Phys. Rev. B 90, 075202), on each method's anharmonic curves. All take HSE06's electron–phonon coupling with the bands within 26 meV of the edge, uncorrected for the cell's charge, and a point charge's Sommerfeld factor at HSE06's harmonic mean mass. That analysis is by our own code. There is no spin–orbit coupling, dispersion term, vibrational entropy or narrowing of the gap by vibrations.", "lab_check": {"result": "This kind missed most of the marks that were set before it was compared with measurements. Only its levels passed. The figures are HSE06's, mostly for Si, Ge and GaN, and no gate oxide or silicon nitride was checked.", "levels": "Passed in HSE06 and DD-r²SCAN, and missed in the other two. 55 of 57 were found, and missed by 0.13 eV on average (10% of the gap), and by up to 0.67. DD-r²SCAN's missed by 0.13, HISS's by 0.18 and r²SCAN's by 0.28. Differences within a host missed by 0.14 eV, which is 90% of their mean size, though those over 0.2 eV had the right sign in 93% of pairs. The only three in oxides (Ga₂O₃ and ZnO) were all about 0.4 eV too shallow (34 to 71% of their depth). HSE06's gaps of GaN and AlN are 8% too narrow, and the other hybrids' 5 to 16% too wide. Oxides' gaps may be further off.", "relaxation_energies": "Missed. 20 were too large by 0.17 eV on average (53% of the measured mean), as an offset and not a factor, and the other hybrids' were larger still. In GaN about 0.07 eV of that comes from how the measured ones are defined. Changes within a host were good to 28%, and those over 0.1 eV had the right sign in 96% of pairs. Ten phonon energies were 37% too low, largely as they leave out the ions beyond the cell.", "light": "Missed. All 16 energies were too low, by 0.45 eV on average (17%; DD-r²SCAN's missed by 12% and HISS's by 11%) and by up to 1.3 in ZnO, though changes over 0.2 eV within a host all had the right sign. Ten widths in GaN were within 11% on average, but their order was unreliable.", "cross_sections": "Missed badly. 30 of 44 got a value. The 16 that release under three times their relaxation energy were off by a median factor of 10, and by up to 10⁵. The other 14 were off by a median factor of about 6,000, and by up to 10¹⁰ or more, nearly all too low, as were all 7 at attractive centres.", "barriers": "Missed. The cross-sections' own had a value for only 11, which missed by 0.02 eV on average, or as much as their size. Of the 16 classical barriers on the curves, 8 were under 0.1 eV, and the rest were 0.12 to 2.3 eV. So a high barrier or a small cross-section here doesn't show that the real capture is slow."}, "known_error": "A random sample, of 69 levels of 25 defects, was repeated in HSE06 in a cell about twice as large, at one k-point. In gaps over 2 eV the levels moved by 0.3% of the gap on average, the relaxation energies by 1.5% of their mean and the barriers by 5% of theirs. In narrower gaps those were 1.3%, 7% and 27%, the last mostly in a few cases. Cross-sections typically moved under twofold, but at worst by over 10⁵ (in Ge). By the later, fuller set of those repeats, about one in nine distances between the minima, and one in seven Huang–Rhys factors, moved by 10% or more. Searching 26 crossings in all coordinates changed their barriers by about 20% of their mean, and lowered 5 by over 0.1 eV. In a small cell, VASP's HSE06 repeated 172 sums of the two relaxation energies to 0.3% of their mean in the wider gaps, and to 0.5% in the narrower. In one more it ended in another electronic state, and was 55% higher. A barrier that rests on an extended curve is rough. Searching 61 defects again, with three times the random moves, found a lower state at 7 of their 183 stable charges (4%).", "definitions": "Q is the mass-weighted distance along the straight line from the higher charge's minimum (x = 0) to the lower's (x = 1). A charge's relaxation energy is its energy at the other's structure above its own minimum. Its phonon energy is from the cell's curvature along Q about that minimum, and its Huang–Rhys factor counts the phonons in its relaxation. A barrier on the curves is the least classical energy at which the two states meet, with the carrier at its band's edge. Tunnelling or a crossing off the line can make a real activation energy far lower, and a repulsive centre's field adds to it. Marcus's is (released − λ)²/4λ, for the mean relaxation energy λ, where the two are within twofold. A capture is inverted if it releases more than the final charge's relaxation energy. Light's energies are vertical ones, between the level and that band's edge. They're given where they lie in the gap and both charges keep the carrier on the defect, and don't show that it glows. A width is at half height, for a Gaussian. It takes one vibration along the line for all those in the cell, and so is narrower than they would give wherever soft and stiff ones both take part. A cross-section is for direct capture by many phonons alone, into one final structure, and is the coefficient over √(3kT/m), with the density-of-states mass. It leaves out capture through excited or hydrogen-like states, other vibrations, Auger capture and light, so a real one can be far larger. The carrier is taken to be in its band, though many oxides trap holes by themselves. A host's atom between the sites, with an empty site beside it, has sometimes just swung aside by about 1 Å, with its bonds whole. A small v is a vacancy.", "notes_with_values_in_HSE06_unless_they_name_another_method": ["In this host HSE06 traps a hole with no defect, about 0.11 eV from its band's edge. So a defect binds one only by as much as its level is deeper than that.", "Some of these results are doubtful; see the notes after them."], "band_gap_eV": {"HSE06": 5.72, "DD-r²SCAN": 6.58, "HISS": 6.58, "r²SCAN": 4.59}, "level_above_valence_band_eV": {"HSE06": 4.89, "DD-r²SCAN": 5.25, "HISS": 5.45, "r²SCAN": 4.17}, "distance_between_the_minima_u½Å": {"HSE06": 4.4, "DD-r²SCAN": 4.37, "HISS": 4.27, "r²SCAN": 4.45}, "longest_move_of_an_atom_Å": {"HSE06": 0.4, "DD-r²SCAN": 0.39, "HISS": 0.4, "r²SCAN": 0.39}, "part_of_each_relaxation_energy_from_ions_beyond_the_cell_eV": 0.28, "states": [{"charge": -1, "net_spin_μB": 2, "structure_in_HSE06": "One La lies on a 7-fold site of Hf, with 7 O at 2.23 to 2.44 Å. One W lies on a 7-fold site of Hf, with 7 O at 1.97 to 2.25 Å. Those two atoms are 3.90 Å apart.", "relaxation_energy_eV": {"HSE06": 1.28, "DD-r²SCAN": 1.3, "HISS": 1.33, "r²SCAN": 1.21}, "phonon_energy_meV": {"HSE06": 27, "DD-r²SCAN": 27, "HISS": 28, "r²SCAN": 26}, "Huang_Rhys_factor": {"HSE06": 40.0, "DD-r²SCAN": 41.0, "HISS": 41.0, "r²SCAN": 39.0}}, {"charge": -2, "net_spin_μB": 3, "structure_in_HSE06": "One La lies on a 7-fold site of Hf, with 7 O at 2.24 to 2.48 Å. One W lies on a 7-fold site of Hf, with 6 O at 2.03 to 2.19 Å. Those two atoms are 3.83 Å apart.", "relaxation_is_a_rough_one_from_an_extended_curve_in": "HSE06 and r²SCAN", "relaxation_energy_eV": {"HSE06": 1.53, "DD-r²SCAN": 1.6, "HISS": 1.67, "r²SCAN": 1.31}, "phonon_energy_meV": {"HSE06": 23, "DD-r²SCAN": 23, "HISS": 24, "r²SCAN": 22}, "Huang_Rhys_factor": {"HSE06": 58.0, "DD-r²SCAN": 59.0, "HISS": 60.0, "r²SCAN": 51.0}}], "electron_capture": {"reaction": "La_Hf–W_Hf(-1) + e⁻ → La_Hf–W_Hf(-2)", "centre": "repulsive", "energy_released_eV": {"HSE06": 0.83, "DD-r²SCAN": 1.33, "HISS": 1.12, "r²SCAN": 0.42}, "barrier_rests_on_an_extended_curve_in": "HSE06 and r²SCAN", "barrier_on_the_curves_eV": {"HSE06": 0.09, "DD-r²SCAN": 0.01, "HISS": 0.05}, "Marcus's_barrier_eV": {"HSE06": 0.06, "DD-r²SCAN": 0.0, "HISS": 0.02, "r²SCAN": 0.14}, "absorbed_light_that_frees_the_carrier_eV": {"HSE06": 2.11, "DD-r²SCAN": 2.63, "HISS": 2.46, "r²SCAN": 1.63}, "doubts_on_the_cross_section": "The coupling along the line is very weak, as it is where symmetry forbids it, so other vibrations, or a band just past the edge, may carry the capture.", "direct_multiphonon_cross_section_at_300_K_cm²": {"HSE06": 2.1e-19, "DD-r²SCAN": 3.5e-18, "HISS": 8.9e-19, "r²SCAN": 7.3e-21}, "its_range_among_the_hybrids_in_decades": 1.2, "in_HSE06": {"coupling_eV_per_u½Å": 0.0039, "coupling_taken_at": "La_Hf–W_Hf(-2)", "Sommerfeld_factor_at_300_K": 0.009, "coefficient_at_300_K_cm³_per_s": 1.9e-12, "cross_section_cm²": {"150 K": 1.2e-20, "450 K": 7.5e-19}, "its_activation_energy_near_300_K_eV": 0.09}}, "hole_capture": {"reaction": "La_Hf–W_Hf(-2) + h⁺ → La_Hf–W_Hf(-1)", "centre": "attractive", "energy_released_eV": {"HSE06": 4.89, "DD-r²SCAN": 5.25, "HISS": 5.45, "r²SCAN": 4.17}, "barrier_rests_on_an_extended_curve_in": "HSE06, DD-r²SCAN, HISS and r²SCAN", "barrier_on_the_curves_eV": {"HSE06": "over 2.5", "DD-r²SCAN": "over 2.5", "HISS": "over 2.5", "r²SCAN": "over 2.5"}, "Marcus's_barrier_eV": {"HSE06": 2.16, "DD-r²SCAN": 2.5, "HISS": "over 2.5", "r²SCAN": 1.67}, "emitted_light_eV": {"HSE06": 3.61, "DD-r²SCAN": 3.95, "HISS": 4.12, "r²SCAN": 2.96}, "its_width_at_0_K_eV": {"HSE06": 0.45, "DD-r²SCAN": 0.45, "HISS": 0.46, "r²SCAN": 0.44}, "doubts_on_the_cross_section": "In HSE06 the capture releases over three times its relaxation energy, where one vibration gives far too little, and other routes usually take over. An attractive centre often captures much faster through its hydrogen-like states.", "direct_multiphonon_cross_section_at_300_K_cm²": {"HSE06": "under 1e-24", "DD-r²SCAN": "under 1e-24", "HISS": "under 1e-24", "r²SCAN": "under 1e-24"}, "in_HSE06": {"coupling_eV_per_u½Å": 0.016, "coupling_taken_at": "La_Hf–W_Hf(-2)", "Sommerfeld_factor_at_300_K": 30.0}}, "agreement_between_methods": {"the_level_lies": {"in the gap's upper half": "HSE06, DD-r²SCAN, HISS and r²SCAN"}, "the_lower_barrier_on_the_curves_is": {"the electron's": "HSE06, DD-r²SCAN, HISS and r²SCAN"}, "the_electron's_capture_is": {"not inverted": "HSE06, DD-r²SCAN, HISS and r²SCAN"}, "the_hole's_capture_is": {"inverted": "HSE06, DD-r²SCAN, HISS and r²SCAN"}, "range_of_λ_among_the_hybrids_as_percent_of_its_mean": 7}, "atoms_in_HSE06": {"orbital_that_takes_the_carrier": "By Löwdin's projections at x = 0.5 and one k-point, which can make like atoms differ, it has 72% on W1 (mostly d) and 6% on O7 (mostly p), and 1% on the half of the atoms that is furthest from the defect.", "bonds_and_near_distances_that_change_most_Å_from_-1_to_-2": ["O7–W1 2.246 → 2.866", "Hf1–O7 2.284 → 2.134", "O7–Hf2 2.186 → 2.093", "O4–W1 2.102 → 2.191", "O5–W1 2.111 → 2.192", "Hf3–O7 2.094 → 2.027"], "columns": "atom | place at x = 0, in Å from the defect's middle | move to x = 1, in Å | moments at x = 0 and 1, in μB | Bader charges likewise", "nearest_atoms": ["La1 | -1.46 1.27 0.20 | 0.08 -0.05 -0.01 | 0.02 0.02 | 2.17 2.17", "W1 | 1.46 -1.27 -0.20 | -0.10 -0.10 -0.18 | 1.51 2.27 | 2.49 2.04", "O1 | 0.44 0.20 0.63 | 0.12 0.00 0.00 | 0.09 0.08 | -1.31 -1.34", "O2 | -0.28 -2.31 -0.44 | -0.17 -0.01 -0.01 | 0.04 0.07 | -1.33 -1.34", "O3 | 0.62 -0.54 -1.96 | -0.09 0.06 -0.11 | 0.03 0.06 | -1.33 -1.35", "O4 | 2.01 -2.71 1.23 | 0.05 0.05 0.02 | 0.05 0.06 | -1.38 -1.40", "O5 | 2.96 -0.14 -1.17 | 0.04 0.01 0.00 | 0.04 0.06 | -1.37 -1.40", "O6 | 2.46 -2.80 -1.39 | 0.04 -0.07 -0.04 | 0.04 0.07 | -1.39 -1.40", "O7 | 2.64 -0.25 1.42 | 0.15 0.23 0.29 | 0.01 0.03 | -1.37 -1.37", "O8 | -0.32 3.08 -0.51 | 0.00 0.01 0.00 | 0.00 0.00 | -1.35 -1.35", "O9 | -2.31 -0.27 -1.30 | -0.02 0.00 -0.01 | 0.00 0.00 | -1.40 -1.40", "O10 | -0.70 2.03 2.33 | 0.02 0.00 -0.02 | 0.00 0.00 | -1.35 -1.36", "O11 | -3.19 2.55 1.33 | 0.03 -0.02 -0.02 | 0.00 0.00 | -1.40 -1.41", "O12 | -2.75 -0.32 1.52 | 0.01 0.00 -0.01 | 0.00 0.00 | -1.39 -1.40", "Hf1 | 0.97 0.90 2.46 | 0.04 -0.03 0.01 | 0.02 0.03 | 2.74 2.73", "Hf2 | 3.59 1.34 0.26 | -0.03 -0.03 0.03 | 0.01 0.02 | 2.77 2.77", "Hf3 | 3.18 -1.68 2.86 | 0.01 0.04 0.01 | 0.01 0.01 | 2.76 2.75"]}, "curves_in_HSE06": {"columns": "x | Q in u½Å | the cell's energy in eV above its own minimum, of La_Hf–W_Hf(-1) | of La_Hf–W_Hf(-2). Brackets mark a point that the curve leaves out, as one charge's electrons are changing their state there or before it, and a dash one that wasn't obtained.", "points": ["-0.86 | -3.78 | 2.674 | (3.765)", "-0.69 | -3.04 | 1.463 | (2.565)", "-0.50 | -2.21 | 0.649 | (1.762)", "-0.33 | -1.44 | 0.235 | (1.358)", "0.00 | 0.00 | 0.000 | (1.136)", "0.25 | 1.10 | 0.089 | 0.702", "0.50 | 2.20 | 0.307 | 0.310", "0.75 | 3.30 | 0.614 | 0.077", "1.00 | 4.40 | 0.994 | 0.000", "1.34 | 5.88 | (1.549) | 0.135", "1.71 | 7.53 | – | 0.593", "2.10 | 9.24 | – | 1.393", "2.51 | 11.06 | – | 2.595"]}, "host_crystal": {"primitive_cell_Å": ["5.1136 0.0000 -0.0068", "0.0000 5.1816 0.0000", "-0.8647 0.0000 5.2237"], "supercell_matrix": [[-1, 2, -1], [1, 2, 1], [2, -1, -1]], "nearest_image_Å": 12.4, "means_over_directions_in_r²SCAN": {"optical_permittivity": 4.55, "static_permittivity": 17.6, "mean_longitudinal_optical_phonon_meV": 83}, "masses_of_one_band_and_valley_in_HSE06": {"electron": {"density_of_states": 1.6, "harmonic_mean": 1.3}, "hole": {"density_of_states": 3.1, "harmonic_mean": 2.7}}}, "notes_on_the_results": {"notes_with_values_in_HSE06_unless_they_name_another_method": ["This La_Hf–W_Hf(-1) lies 0.16 eV above the lowest that was found at that charge, and so is metastable. The level between the two charges' lowest states is at 5.05 eV from the valence band's edge."]}, "run_times": ["HSE06 relaxation and search for lower electronic states in our DFT code, 3 runs (144 atoms): 38 to 44 s each on one H100.", "HSE06 relaxation and search for lower electronic states in our DFT code (144 atoms): 1,362 s on 32 vCPUs (AMD EPYC 9755).", "HSE06 in our DFT code: both charges' relaxations, the points of both curves, and the searches for lower electronic states (144 atoms): 314 s on one H100.", "HSE06 relaxation of the perfect supercell, and band edges in the primitive cell, in our DFT code (144 atoms): 19 s on one H200.", "HSE06 electron–phonon couplings with the band edges in our DFT code (144 atoms): 107 s on one H100.", "DD-r²SCAN in our DFT code: both charges' relaxations, the points of both curves, and the searches for lower electronic states (144 atoms): 451 s on one H100.", "DD-r²SCAN relaxation of the perfect supercell, and band edges in the primitive cell, in our DFT code (144 atoms): 17 s on one H200.", "HISS in our DFT code: both charges' relaxations, the points of both curves, and the searches for lower electronic states (144 atoms): 442 s on one H100.", "HISS relaxation of the perfect supercell, and band edges in the primitive cell, in our DFT code (144 atoms): 49 s on one H200.", "r²SCAN in our DFT code: both charges' relaxations, the points of both curves, and the searches for lower electronic states (144 atoms): 1,916 s on 32 vCPUs (AMD EPYC 9755).", "r²SCAN relaxation of the perfect supercell, and band edges in the primitive cell, in our DFT code (144 atoms): 20 s on 32 vCPUs (AMD EPYC)."]}